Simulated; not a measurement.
{"formula": "Fe4Al13", "space_group": "C2/m", "property": "plasma frequency and Fermi velocity", "method": {"name": "r²SCAN", "program": "The DFT code and BoltzTraP2 26.3.1", "known_error": "In our tests on 28 metals, its plasma frequencies missed the measured ones by 13% in the median and were mostly too high, most of all in the magnets Fe and FeSn, at 1.7 and 2.6 times the measured."}, "notes": ["BoltzTraP2 interpolated the bands from 1801 irreducible k-points. The sums over the Fermi surface are at 300 K, without spin–orbit coupling. The plasma frequency is Drude's, unscreened. All electrons are taken to have one mean free path λ, which isn't calculated. Correlations that make electrons heavier are left out.", "These are the figures of the magnetic order that is given, and can change much with that order.", "The remaining notes are on the crystal's structure and ground state.", "A crystal with this formula and space group has been made, but this one began from another, predicted structure, and needn't have the same arrangement of atoms.", "r²SCAN puts the magnetic metals Cr, Fe and Co too low in energy beside many of their compounds, so one that has been made can seem unstable, most of all where that element is among its competing phases.", "r²SCAN can give a metal moments that are too large, or that the real one lacks, and can choose the wrong order."], "caution": "The crystal's structure or ground state is in some doubt; see the notes after the results.", "structure": {"cell": {"a": 17.154, "b": 4.064, "c": 7.688, "beta": 116.82}, "sites": [["Fe", "4i", 0.204, 0, 0.7102], ["Fe", "4i", 0.491, 0, 0.1937], ["Al", "2a", 0, 0, 0], ["Al", "4i", 0.0878, 0, 0.7972], ["Al", "4i", 0.0926, 0, 0.3707], ["Al", "4i", 0.2494, 0, 0.3863], ["Al", "4i", 0.2941, 0, 0.0836], ["Al", "4i", 0.3692, 0, 0.8429], ["Al", "4i", 0.4155, 0, 0.4328]], "relaxed_in": "r²SCAN", "starting_structure": "a guess, made by putting other elements into another crystal's structure, and relaxing or resizing it with learned potentials"}, "values": {"plasma_frequency_eV": 1.5, "rms_fermi_velocity_1e5_m_per_s": 2.1, "resistivity_times_mean_free_path_1e-16_ohm_m2": 51.4, "lowest_plasma_frequency_eV": 1.17, "highest_plasma_frequency_eV": 1.94, "resistivity_times_mean_free_path_along_best_axis_1e-16_ohm_m2": 31.5, "resistivity_times_mean_free_path_along_worst_axis_1e-16_ohm_m2": 81.6}, "ground_state": {"method": "r²SCAN", "program": "dft", "energy_above_hull_meV_per_atom": 27, "magnetic_order": "antiferromagnetic"}, "notes_on_the_results": {"notes": ["The plasma frequency is 1.94 eV along b, 1.28 at 4° from the normal to the ab plane and 1.17 at 4° from a, with a root mean square of 1.50. On their own k-mesh, these sums have 0.28 states per eV and atom at the Fermi level.", "The resistivity times λ is 31.5 × 10⁻¹⁶ Ω m² along b, 69.6 at 15° from the normal to the ab plane and 81.6 at 15° from a, with a harmonic mean of 51.4.", "The remaining notes are on the crystal's structure and ground state.", "The crystal lies 27 meV per atom above another structure of this formula, one from the Materials Project in space group C2/m too but with its atoms arranged differently."]}, "run_times": {"this_property": ["r²SCAN single point with band energies, 12 runs (34 atoms, 6×6×6 k-mesh, spin-polarised): from 84 s (bands at 92 k-points) to 3.9 min (bands at 360 k-points) on 16 vCPUs (AMD EPYC), summing to 33 min.", "BoltzTraP2, band interpolation and Boltzmann transport, 4 runs (34 atoms, 16 bands): from 6 s (92 irreducible k-points) to 20 s (1,801 irreducible k-points) on 4 vCPUs (AMD EPYC), summing to 40 s.", "Together these used 8.9 vCPU-hours."]}}